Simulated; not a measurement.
{"formula": "Na4Pu3ZrS8", "space_group": "R-3m", "property": "Bader charges", "method": {"name": "r²SCAN, with Bader's analysis of the density", "program": "our DFT code", "known_error": "In our tests on over 100 crystals, our DFT code's and VASP's mean charges of an element differed by 0.01 e in the median, and by about 0.3 e at most, in perchlorates, where our DFT code's match a calculation with all the electrons."}, "notes": ["A Bader charge is not an oxidation state: in a salt it's usually smaller, and in an alloy it also counts how the atoms share the space.", "Our own script averages the atoms' charges, and gives any maximum of the density on a bond between two like atoms of a non-metal or metalloid to those atoms.", "Electrons between the atoms, as in an electride, count as an atom's unless the density has a maximum there.", "The values leave out spin–orbit coupling.", "The remaining notes are on the crystal's structure and ground state.", "A partly filled 5f shell has several states in r²SCAN, and a calculation can end in one that is up to 0.1 eV per atom above the lowest, with another gap and another ranking of the magnetic orders. In our tests, r²SCAN's volumes for metals with moments on plutonium ran from 6% too small to 10% too large.", "The ground state's moments on plutonium are the spins alone, without the orbital moments that spin–orbit coupling brings. The real moments on plutonium, and their order, may be quite different, and in many such metals they vanish.", "DFT can miss strong correlation in the 5f bands of plutonium, so the real states at the Fermi level may be quite different.", "r²SCAN can give a metal moments that are too large, or that the real one lacks, and can choose the wrong order."], "caution": "The crystal's structure or ground state is in some doubt; see the notes after the results.", "values": {"mean_charges_e": {"Na": 0.87, "Pu": 1.73, "Zr": 2.13, "S": -1.35}, "mean_basin_volumes_Å3": {"Na": 9.4, "Pu": 20.6, "Zr": 13.4, "S": 31.7}}, "structure": {"cell": {"a": 8.015, "c": 19.784}, "sites": [["Na", "3a", 0, 0, 0], ["Na", "9e", 0.5, 0, 0], ["Pu", "9d", 0.5, 0, 0.5], ["Zr", "3b", 0, 0, 0.5], ["S", "6c", 0, 0, 0.2458], ["S", "18h", 0.1564, 0.8436, 0.5751]], "relaxed_in": "r²SCAN", "starting_structure": "a calculated one from the Alexandria database"}, "ground_state": {"method": "r²SCAN", "program": "our DFT code", "energy_above_hull_meV_per_atom": 15, "magnetic_order": "ferromagnetic", "kind_of_order_is_decided_in_this_method": false}, "notes_on_the_results": {"notes": ["The remaining notes are on the crystal's structure and ground state.", "The magnetic order is undecided, since the lowest states are too close to rank with confidence.", "Spin–orbit coupling takes the ground state's density of states at the Fermi level from 0.51 to 0.74 per eV per atom. So large a change may come from a sharp peak, and is then unreliable."]}, "run_times": {"this_property": ["Our DFT code, r²SCAN single point with Bader charges (16 atoms, 784 k-points, spin-polarised): 2.5 min on 16 vCPUs (Intel Xeon)."]}}